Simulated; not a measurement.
{"property": "adsorption energy", "adsorbate": "HCl", "adsorbate_name": "hydrogen chloride", "adsorbate_formula": "HCl", "surface": "bare TiN(100)", "series": ["Adsorption of the hydrides of Si, P, S and Cl on bare TiN(100), changing the element", "Adsorption of the hydrogen halides on bare TiN(100), changing the halogen", "Adsorption of chlorinating gases on bare TiN(100), changing the gas", "Adsorption of HCl on the bare (100) faces of cubic nitrides and carbides, changing the compound", "Adsorption of HCl on the metals, nitrides and oxides that meet in selective deposition, changing the surface"], "definition": "The energy of the slab with one adsorbate, less those of the relaxed clean slab and the free adsorbate, so that a negative one means binding. It has no zero-point, thermal or spin–orbit term.", "method": "Plane-wave PAW DFT in our DFT code, with a dipole correction and Gaussian smearing of 0.2 eV, extrapolated to none. r²SCAN+rVV10 relaxed the slabs at a cutoff of 570 eV with a shifted 2×2 mesh, and their energies are single points with a Γ-centred 3×3 mesh. rev-vdW-DF2, vdW-DF2 and RPBE each relaxed the lowest structure and its references again, with no search of its own (so a looser form may be lower in it) and with the slab scaled to its own lattice, at 510 eV (570 for vdW-DF2). VASP 6.6.1 repeated the main single points at 600 eV, from two starts of the spins and with a free moment. In at least one of VASP's single points the second start didn't finish, so the first was taken. The free adsorbate is in a box, at Γ with 0.01 eV of smearing. Our DFT code's cutoffs are the middle of a smooth edge, and its single points have its search for lower electronic states. The slab's runs have no spin.", "slab": "The slab was cut from the bulk crystal, with 4 atomic layers. The lowest 2 are held at the bulk's places. Its cell has 52 Ti and 52 N, and one adsorbate on one side, which is 0.86 per nm².", "search": "The learned potential PET-MAD with D3 and another learned potential proposed poses from 208 starts and 24 further moves. DFT took a few steps in 21 trials, and went on to relax 13. The search was for the whole molecule, and didn't look for its reactions, whose products may lie much lower. Starts were put in contact, so a barrier may lie between the gas and a structure here.", "known_errors": "Against 5 measured energies of small molecules on RuO₂, IrO₂ and TiN, r²SCAN+rVV10 failed our check. It missed them by 0.47 eV on average (41% of their mean), mostly binding too strongly. The other methods' errors in the energies were 31% in rev-vdW-DF2, 17% in vdW-DF2 and 36% in RPBE. None of those adsorbates split or took the slab's atoms. Against the RPA on its own structures, on Cu, Ru, Mo and TiN, r²SCAN+rVV10 bound molecules more strongly by 0.42 eV on average (44%, in 38 cases), and atoms and radicals by 0.45 eV (12%, in 17). rev-vdW-DF2 did so by 21% and 13%. In 70 random cases, two searches that were at least as thorough as this one differed by over 0.05 eV in five (by up to 1.2 eV, or about 50%), and in a sixth only one of them found a minimum with the molecule whole. So a lower structure is missed in a few per cent or more. In 25 cases, 1.3 to 2 times the area moved the energy by 0.02 eV on average (1%), and 0.19 at most. On ten metallic faces two more held layers moved CO's and O's energies by 0.06 eV on average (2%), and by 0.13 at most. ", "outcome": "No start stayed whole when DFT relaxed it, even one that began with no bond to the surface, so there is no value for the whole adsorbate. The rest is for the lowest product of those starts or of the same at other sites, which needn't be the lowest that there is.", "energy_of_that_product_eV": {"r²SCAN+rVV10": -1.74, "rev-vdW-DF2": -1.34, "vdW-DF2": -1.69, "RPBE": -0.95, "r²SCAN+rVV10 in VASP": -1.74}, "agreement": "The 4 functionals agree on the sign. They span 0.79 eV, or 45% of r²SCAN+rVV10's value.", "in_r²SCAN+rVV10": {"geometry": {"about": "A bond here is a distance within 0.4 Å of the sum of two covalent radii, or 0.3 Å with H.", "binding": "It is split into Cl (bonded to the surface's Ti) and H (bonded to the surface's Ti). Within the adsorbate 1 Cl–H bond opened.", "bonds_to_the_surface": {"adsorbate Cl to surface Ti (which had 5 N among its neighbours)": {"ang": [2.33], "bond_index_ICOBI": [0.72]}, "adsorbate H to surface Ti (which had 5 N among its neighbours)": {"ang": [1.75], "bond_index_ICOBI": [0.72]}}, "height_of_its_lowest_Cl_over_the_outermost_N_and_Ti_ang": 2.48, "largest_move_in_the_slab_but_for_H_ang": {"Ti": 0.24}, "shortest_distance_to_its_periodic_images_ang": 6.66}, "rVV10's_term_within_the_whole_eV": -0.14, "bader_charges_e": {"net_on_the_adsorbate's_atoms": -1.19, "at_its_closest_bonds_before_and_after": {"adsorbate Cl": [-0.29, -0.69], "adsorbate H": [0.29, -0.51], "surface Ti (which had 5 N among its neighbours)": [1.84, 1.97]}}, "dipole_of_the_free_adsorbate_debye": 1.12, "work_function_clean_and_covered_eV": [2.78, 4.12], "d_band_centre_of_the_clean_site_from_the_fermi_level_eV": {"Ti": 0.83}, "other_relaxed_structures": [{"binding": "It is split into Cl (bonded to the surface's Ti) and H (bonded to the surface's N). Within the adsorbate 1 Cl–H bond opened.", "energy_from_the_same_zero_eV": -1.43}], "structure": {"about": "In Å, from the slab's nearest atom, with z along the outward normal.", "cell_ang": [[10.77, 0.0, 0.0], [0.0, 10.77, 0.0], [0.0, 0.0, 23.0]], "adsorbate": ["Cl -4.19 -0.84 2.34", "H 0.00 0.00 1.75"], "nearest_atoms_of_the_slab": ["Ti 0.00 0.00 0.00", "Ti -4.16 -0.83 0.01", "N 2.07 0.42 -0.11", "N 0.41 -2.08 -0.11", "N -0.42 2.08 -0.11", "N -2.08 -0.41 -0.14", "N -6.24 -1.25 -0.13", "N -3.74 -2.91 -0.13", "N -4.57 1.26 -0.13", "Ti 2.47 -1.66 -0.22", "Ti 1.65 2.48 -0.22", "Ti -1.67 -2.48 -0.21", "Ti -2.49 1.65 -0.21"]}}, "as_the_other_functionals_relaxed_it": {"rev-vdW-DF2": {"lattice_longer_by_percent": 0.1, "bond_from_its_Cl_to_Ti_ang": 2.33}, "vdW-DF2": {"lattice_longer_by_percent": 2.5, "bond_from_its_Cl_to_Ti_ang": 2.36}, "RPBE": {"lattice_longer_by_percent": 1.2, "bond_from_its_Cl_to_Ti_ang": 2.36}}, "orbital_levels_from_the_vacuum_eV": {"about": "An empty level within 1.2 eV of the vacuum is left out.", "r²SCAN+rVV10": {"free_adsorbate": {"highest_filled": -8.34}}}, "runs_below": "They are those on the slab with its adsorbate, and any that ran out of memory. The references' had like inputs, and are left out with their warnings. The first steps were stopped after six on purpose, which our DFT code can call a failure.", "run_times": ["relaxations with a learned potential, and not DFT (106 atoms): 35 s on one shared H100.", "search for poses with the learned potential PET-MAD-S 1.6.0 and D3 (106 atoms): 689 s on 16 vCPUs (AMD EPYC).", "r²SCAN+rVV10 first steps from several poses in our DFT code, 6 runs (106 atoms): 342 to 920 s each on 8 vCPUs (AMD EPYC).", "r²SCAN+rVV10 relaxation in our DFT code, 12 runs (106 atoms): 193 to 984 s each on 8 vCPUs (AMD EPYC).", "run in our DFT code that needed more memory: 596 s on 8 vCPUs (AMD EPYC).", "r²SCAN+rVV10 single point in our DFT code (106 atoms): 369 s on 16 vCPUs (AMD EPYC).", "r²SCAN+rVV10 single point in our DFT code (106 atoms): 404 s on 8 vCPUs (AMD EPYC).", "rev-vdW-DF2 relaxation in our DFT code (106 atoms): 130 s on 8 vCPUs (AMD EPYC).", "rev-vdW-DF2 single point in our DFT code (106 atoms): 86 s on 8 vCPUs (AMD EPYC).", "vdW-DF2 relaxation in our DFT code (106 atoms): 262 s on 8 vCPUs (AMD EPYC).", "vdW-DF2 single point in our DFT code (106 atoms): 190 s on 8 vCPUs (AMD EPYC).", "RPBE relaxation in our DFT code (106 atoms): 64 s on 8 vCPUs (AMD EPYC).", "RPBE single point in our DFT code (106 atoms): 99 s on 8 vCPUs (AMD EPYC)."]}